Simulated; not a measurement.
{"material": "amorphous Ca₀.₆Si₀.₄O₁.₄ on 4H-SiC", "family": "amorphous insulators on GaN and silicon carbide", "design": {"channel": "4H-SiC", "host": "Ca", "guest": "Si", "share": 0.4, "nitrogen": 0}, "what": "one periodic stack of amorphous Ca₀.₆Si₀.₄O₁.₄ and 4H-SiC(0001), with two interfaces", "formula": "Ca27C120H24O75Si138", "method": "Quenched from the melt with the learned potential PET-MAD, and partly relaxed in r²SCAN with the channel's inner planes held. The barriers use this stack's line-up, HSE06 edges for the channel, and dielectric-dependent PBE0 edges for the vibrating glass. The channel is two mirrored halves, whose backs are capped with hydrogen and face each other across a gap.", "check_against_measurements": {"summary": "Barriers for holes were compared with 18 photoemission values from three groups, mostly of simple oxides on GaN. A change of insulator within one group's values was 0.63 eV off, against 1.03 eV for predicting no change, but among the metal oxides alone it was hardly better than predicting no change. Barriers for electrons failed the same check (1.6 eV off, no better than no change), and oxynitrides, the interface's own dipole and the other properties are unchecked.", "properties": {"barrier for holes": {"bar": "missed, with an error in a change of 0.63 eV, where 0.5 was allowed and predicting no change gives 1.03", "least_change_taken_as_resolved": "0.65 eV"}}, "failed": {"barrier for electrons": "an error in a change of 1.63 eV, against a bar of 0.50 and 1.60 for predicting no change"}}, "known_limit": "Against 12 measured cases on GaN and SiC, ten of this method's conduction edges were within about 0.8 eV, as often high as low. MgO's was about 3 eV too low, and that of an oxide of Al and Ti 1.5 eV too high. So a change in the barrier for electrons between insulators was no better than predicting none.", "caveats": ["By our own rule, a cell is partly crystallised if its cations' strongest Bragg peak is over half a perfect crystal's. Glassy ones have 0.15 to 0.4 of it, and some lie between.", "The hybrid's gaps of these glasses can miss those of real films by about 2 eV either way. Silica's is 9.9 eV against a measured 8.9 (Afanas'ev and Stesmans, 2000), and MgO's barriers on GaN are 2.3 eV for holes and 0.1 for electrons, against a measured 1.2 and 2.8 (Supardan and colleagues, 2019)."], "quench_ps": 13.8, "partly_crystallised": false, "strongest_bragg_peak_of_the_cations": 0.207, "barriers_ev": {"electrons": 0.545, "holes": 3.093}, "r2scan_gap_at_one_k_point_ev": 1.854, "largest_force_left_ev_angstrom": 0.082, "structure_from_learned_potential": {"lattice_angstrom": [[9.228, 5.328, 0.0], [-9.228, 5.328, 0.0], [0.0, 0.0, 47.832]], "sites_fractional": [["Si", 0.0054, 0.5041, 0.574], ["Si", 0.1662, 0.8343, 0.5755], ["Si", 0.0022, 0.0038, 0.5741], ["Si", 0.164, 0.3334, 0.5716], ["Si", 0.3355, 0.6726, 0.574], ["Si", 0.3372, 0.1645, 0.5725], ["Si", 0.4897, 0.4958, 0.5747], ["Si", 0.6672, 0.8343, 0.5744], ["Si", 0.5022, 0.0012, 0.5726], ["Si", 0.6678, 0.335, 0.5712], ["Si", 0.8316, 0.6657, 0.5751], ["Si", 0.8338, 0.1709, 0.5742], ["C", 0.1683, 0.6704, 0.5603], ["C", 0.3332, 0.998, 0.5598], ["C", 0.1709, 0.1678, 0.56], ["C", 0.3314, 0.5024, 0.5599], ["C", 0.5028, 0.8362, 0.56], ["C", 0.4995, 0.3352, 0.56], ["C", 0.6625, 0.6629, 0.5619], ["C", 0.8341, 0.0025, 0.5607], ["C", 0.6673, 0.1682, 0.5592], ["C", 0.8355, 0.5022, 0.5607], ["C", 0.9982, 0.8329, 0.5614], ["C", 0.9991, 0.3349, 0.5597], ["Si", 0.167, 0.6675, 0.5209], ["Si", 0.3327, 0.999, 0.5204], ["Si", 0.1674, 0.1665, 0.5204], ["Si", 0.3333, 0.5008, 0.5205], ["Si", 0.5005, 0.834, 0.5206], ["Si", 0.4995, 0.334, 0.5203], ["Si", 0.6658, 0.6657, 0.5213], ["Si", 0.8333, 0.0004, 0.521], ["Si", 0.6669, 0.1665, 0.5201], ["Si", 0.8341, 0.5009, 0.5207], ["Si", 0.9994, 0.8328, 0.5213], ["Si", 0.9996, 0.3336, 0.5204], ["C", 0.1667, 0.5, 0.5072], ["C", 0.3333, 0.8333, 0.5072], ["C", 0.1667, 1.0, 0.5072], ["C", 0.3333, 0.3333, 0.5072], ["C", 0.5, 0.6667, 0.5072], ["C", 0.5, 0.1667, 0.5072], ["C", 0.6667, 0.5, 0.5072], ["C", 0.8333, 0.8333, 0.5072], ["C", 0.6667, 1.0, 0.5072], ["C", 0.8333, 0.3333, 0.5072], ["C", 0.0, 0.6667, 0.5072], ["C", 0.0, 0.1667, 0.5072], ["Si", 0.1667, 0.5, 0.4676], ["Si", 0.3333, 0.8333, 0.4676], ["Si", 0.1667, 1.0, 0.4676], ["Si", 0.3333, 0.3333, 0.4676], ["Si", 0.5, 0.6667, 0.4676], ["Si", 0.5, 0.1667, 0.4676], ["Si", 0.6667, 0.5, 0.4676], ["Si", 0.8333, 0.8333, 0.4676], ["Si", 0.6667, 1.0, 0.4676], ["Si", 0.8333, 0.3333, 0.4676], ["Si", 0.0, 0.6667, 0.4676], ["Si", 0.0, 0.1667, 0.4676], ["C", 0.1667, 0.6667, 0.4545], ["C", 0.3333, 0.0, 0.4545], ["C", 0.1667, 0.1667, 0.4545], ["C", 0.3333, 0.5, 0.4545], ["C", 0.5, 0.8333, 0.4545], ["C", 0.5, 0.3333, 0.4545], ["C", 0.6667, 0.6667, 0.4545], ["C", 0.8333, 0.0, 0.4545], ["C", 0.6667, 0.1667, 0.4545], ["C", 0.8333, 0.5, 0.4545], ["C", 0.0, 0.8333, 0.4545], ["C", 0.0, 0.3333, 0.4545], ["Si", 0.1667, 0.6667, 0.415], ["Si", 0.3333, 0.0, 0.415], ["Si", 0.1667, 0.1667, 0.415], ["Si", 0.3333, 0.5, 0.415], ["Si", 0.5, 0.8333, 0.415], ["Si", 0.5, 0.3333, 0.415], ["Si", 0.6667, 0.6667, 0.415], ["Si", 0.8333, 0.0, 0.415], ["Si", 0.6667, 0.1667, 0.415], ["Si", 0.8333, 0.5, 0.415], ["Si", 0.0, 0.8333, 0.415], ["Si", 0.0, 0.3333, 0.415], ["C", 1.0, 0.5, 0.402], ["C", 0.1667, 0.8333, 0.402], ["C", 0.0, 0.0, 0.402], ["C", 0.1667, 0.3333, 0.402], ["C", 0.3333, 0.6667, 0.402], ["C", 0.3333, 0.1667, 0.402], ["C", 0.5, 0.5, 0.402], ["C", 0.6667, 0.8333, 0.402], ["C", 0.5, 1.0, 0.402], ["C", 0.6667, 0.3333, 0.402], ["C", 0.8333, 0.6667, 0.402], ["C", 0.8333, 0.1667, 0.402], ["Si", 1.0, 0.5, 0.3624], ["Si", 0.1667, 0.8333, 0.3624], ["Si", 0.0, 0.0, 0.3624], ["Si", 0.1667, 0.3333, 0.3624], ["Si", 0.3333, 0.6667, 0.3624], ["Si", 0.3333, 0.1667, 0.3624], ["Si", 0.5, 0.5, 0.3624], ["Si", 0.6667, 0.8333, 0.3624], ["Si", 0.5, 1.0, 0.3624], ["Si", 0.6667, 0.3333, 0.3624], ["Si", 0.8333, 0.6667, 0.3624], ["Si", 0.8333, 0.1667, 0.3624], ["C", 0.1667, 0.6667, 0.3492], ["C", 0.3333, 0.0, 0.3492], ["C", 0.1667, 0.1667, 0.3492], ["C", 0.3333, 0.5, 0.3492], ["C", 0.5, 0.8333, 0.3492], ["C", 0.5, 0.3333, 0.3492], ["C", 0.6667, 0.6667, 0.3492], ["C", 0.8333, 0.0, 0.3492], ["C", 0.6667, 0.1667, 0.3492], ["C", 0.8333, 0.5, 0.3492], ["C", 0.0, 0.8333, 0.3492], ["C", 0.0, 0.3333, 0.3492], ["H", 0.1667, 0.6667, 0.3268], ["H", 0.3333, 0.0, 0.3268], ["H", 0.1667, 0.1667, 0.3268], ["H", 0.3333, 0.5, 0.3268], ["H", 0.5, 0.8333, 0.3268], ["H", 0.5, 0.3333, 0.3268], ["H", 0.6667, 0.6667, 0.3268], ["H", 0.8333, 0.0, 0.3268], ["H", 0.6667, 0.1667, 0.3268], ["H", 0.8333, 0.5, 0.3268], ["H", 0.0, 0.8333, 0.3268], ["H", 0.0, 0.3333, 0.3268], ["Si", 1.0, 0.5038, 0.9991], ["Si", 0.1679, 0.8403, 0.9975], ["Si", 0.0032, 0.0062, 0.0005], ["Si", 0.169, 0.3331, 0.9993], ["Si", 0.3348, 0.668, 0.9981], ["Si", 0.3404, 0.1736, 0.9998], ["Si", 0.5064, 0.5061, 0.0018], ["Si", 0.6663, 0.8362, 0.0028], ["Si", 0.4987, 0.0016, 0.9987], ["Si", 0.6702, 0.3388, 0.0005], ["Si", 0.8355, 0.6757, 0.0018], ["Si", 0.8303, 0.1662, 0.9998], ["C", 0.1673, 0.6698, 0.0113], ["C", 0.334, 0.0032, 0.0127], ["C", 0.17, 0.1703, 0.0133], ["C", 0.3344, 0.5005, 0.0122], ["C", 0.4987, 0.835, 0.0132], ["C", 0.5055, 0.3393, 0.0137], ["C", 0.6687, 0.671, 0.0154], ["C", 0.8349, 0.0035, 0.0135], ["C", 0.6667, 0.1697, 0.0128], ["C", 0.8364, 0.5062, 0.013], ["C", 0.0027, 0.8394, 0.0131], ["C", 0.0011, 0.3356, 0.0116], ["Si", 0.1669, 0.6676, 0.0517], ["Si", 0.3332, 0.0001, 0.052], ["Si", 0.1674, 0.1672, 0.0526], ["Si", 0.3331, 0.4999, 0.0523], ["Si", 0.4989, 0.8335, 0.0525], ["Si", 0.5009, 0.3339, 0.0529], ["Si", 0.6669, 0.6671, 0.0538], ["Si", 0.8338, 0.0008, 0.053], ["Si", 0.6662, 0.1668, 0.0524], ["Si", 0.8341, 0.5011, 0.0527], ["Si", 0.0011, 0.8348, 0.0526], ["Si", 0.0004, 0.3339, 0.0521], ["C", 0.1667, 0.5, 0.0657], ["C", 0.3333, 0.8333, 0.0657], ["C", 0.1667, 1.0, 0.0657], ["C", 0.3333, 0.3333, 0.0657], ["C", 0.5, 0.6667, 0.0657], ["C", 0.5, 0.1667, 0.0657], ["C", 0.6667, 0.5, 0.0657], ["C", 0.8333, 0.8333, 0.0657], ["C", 0.6667, 1.0, 0.0657], ["C", 0.8333, 0.3333, 0.0657], ["C", 0.0, 0.6667, 0.0657], ["C", 0.0, 0.1667, 0.0657], ["Si", 0.1667, 0.5, 0.1053], ["Si", 0.3333, 0.8333, 0.1053], ["Si", 0.1667, 1.0, 0.1053], ["Si", 0.3333, 0.3333, 0.1053], ["Si", 0.5, 0.6667, 0.1053], ["Si", 0.5, 0.1667, 0.1053], ["Si", 0.6667, 0.5, 0.1053], ["Si", 0.8333, 0.8333, 0.1053], ["Si", 0.6667, 1.0, 0.1053], ["Si", 0.8333, 0.3333, 0.1053], ["Si", 0.0, 0.6667, 0.1053], ["Si", 0.0, 0.1667, 0.1053], ["C", 0.1667, 0.6667, 0.1185], ["C", 0.3333, 0.0, 0.1185], ["C", 0.1667, 0.1667, 0.1185], ["C", 0.3333, 0.5, 0.1185], ["C", 0.5, 0.8333, 0.1185], ["C", 0.5, 0.3333, 0.1185], ["C", 0.6667, 0.6667, 0.1185], ["C", 0.8333, 0.0, 0.1185], ["C", 0.6667, 0.1667, 0.1185], ["C", 0.8333, 0.5, 0.1185], ["C", 0.0, 0.8333, 0.1185], ["C", 0.0, 0.3333, 0.1185], ["Si", 0.1667, 0.6667, 0.1579], ["Si", 0.3333, 0.0, 0.1579], ["Si", 0.1667, 0.1667, 0.1579], ["Si", 0.3333, 0.5, 0.1579], ["Si", 0.5, 0.8333, 0.1579], ["Si", 0.5, 0.3333, 0.1579], ["Si", 0.6667, 0.6667, 0.1579], ["Si", 0.8333, 0.0, 0.1579], ["Si", 0.6667, 0.1667, 0.1579], ["Si", 0.8333, 0.5, 0.1579], ["Si", 0.0, 0.8333, 0.1579], ["Si", 0.0, 0.3333, 0.1579], ["C", 1.0, 0.5, 0.171], ["C", 0.1667, 0.8333, 0.171], ["C", 0.0, 0.0, 0.171], ["C", 0.1667, 0.3333, 0.171], ["C", 0.3333, 0.6667, 0.171], ["C", 0.3333, 0.1667, 0.171], ["C", 0.5, 0.5, 0.171], ["C", 0.6667, 0.8333, 0.171], ["C", 0.5, 1.0, 0.171], ["C", 0.6667, 0.3333, 0.171], ["C", 0.8333, 0.6667, 0.171], ["C", 0.8333, 0.1667, 0.171], ["Si", 1.0, 0.5, 0.2106], ["Si", 0.1667, 0.8333, 0.2106], ["Si", 0.0, 0.0, 0.2106], ["Si", 0.1667, 0.3333, 0.2106], ["Si", 0.3333, 0.6667, 0.2106], ["Si", 0.3333, 0.1667, 0.2106], ["Si", 0.5, 0.5, 0.2106], ["Si", 0.6667, 0.8333, 0.2106], ["Si", 0.5, 1.0, 0.2106], ["Si", 0.6667, 0.3333, 0.2106], ["Si", 0.8333, 0.6667, 0.2106], ["Si", 0.8333, 0.1667, 0.2106], ["C", 0.1667, 0.6667, 0.2237], ["C", 0.3333, 0.0, 0.2237], ["C", 0.1667, 0.1667, 0.2237], ["C", 0.3333, 0.5, 0.2237], ["C", 0.5, 0.8333, 0.2237], ["C", 0.5, 0.3333, 0.2237], ["C", 0.6667, 0.6667, 0.2237], ["C", 0.8333, 0.0, 0.2237], ["C", 0.6667, 0.1667, 0.2237], ["C", 0.8333, 0.5, 0.2237], ["C", 0.0, 0.8333, 0.2237], ["C", 0.0, 0.3333, 0.2237], ["H", 0.1667, 0.6667, 0.2461], ["H", 0.3333, 0.0, 0.2461], ["H", 0.1667, 0.1667, 0.2461], ["H", 0.3333, 0.5, 0.2461], ["H", 0.5, 0.8333, 0.2461], ["H", 0.5, 0.3333, 0.2461], ["H", 0.6667, 0.6667, 0.2461], ["H", 0.8333, 0.0, 0.2461], ["H", 0.6667, 0.1667, 0.2461], ["H", 0.8333, 0.5, 0.2461], ["H", 0.0, 0.8333, 0.2461], ["H", 0.0, 0.3333, 0.2461], ["O", 0.9046, 0.8481, 0.6516], ["Si", 0.5531, 0.857, 0.699], ["O", 0.2864, 0.8069, 0.9146], ["O", 0.4552, 0.9338, 0.8349], ["O", 0.6881, 0.3561, 0.966], ["O", 0.3397, 0.4994, 0.9021], ["Ca", 0.9274, 0.5785, 0.8168], ["O", 0.1718, 0.64, 0.8389], ["O", 0.0483, 0.5466, 0.8894], ["O", 0.6658, 0.8199, 0.9684], ["Ca", 0.1893, 0.5598, 0.927], ["O", 0.3978, 0.1162, 0.8864], ["Ca", 0.8828, 0.9396, 0.7961], ["O", 0.6051, 0.3584, 0.7113], ["O", 0.1462, 0.3942, 0.8612], ["Ca", 0.8318, 0.0064, 0.6325], ["Ca", 0.5048, 0.382, 0.6687], ["O", 0.5116, 0.0247, 0.6074], ["Ca", 0.5035, 0.8359, 0.9347], ["Ca", 0.084, 0.1219, 0.8804], ["Ca", 0.0402, 0.7572, 0.9227], ["O", 0.2829, 0.4966, 0.6504], ["O", 0.6417, 0.821, 0.7255], ["O", 0.3464, 0.6856, 0.6075], ["O", 0.7271, 0.9945, 0.7726], ["O", 0.0122, 0.5111, 0.6079], ["O", 0.1602, 0.3305, 0.6058], ["O", 0.1226, 0.413, 0.7218], ["O", 0.9016, 0.6047, 0.6606], ["Ca", 0.7567, 0.5486, 0.7429], ["O", 0.9749, 0.1743, 0.923], ["O", 0.1577, 0.8483, 0.9641], ["O", 0.3663, 0.1603, 0.6073], ["O", 0.1956, 0.1512, 0.9229], ["Si", 0.6381, 0.8271, 0.7604], ["O", 0.4651, 0.7522, 0.7688], ["Si", 0.6767, 0.685, 0.9541], ["Ca", 0.5484, 0.3519, 0.7987], ["Ca", 0.8372, 0.8815, 0.6939], ["O", 0.6565, 0.6093, 0.6564], ["O", 0.0076, 0.0257, 0.966], ["O", 0.3758, 0.1378, 0.7372], ["Ca", 0.4405, 0.9751, 0.7521], ["O", 0.8155, 0.3016, 0.9238], ["Si", 0.4546, 0.3095, 0.729], ["O", 0.3357, 0.6567, 0.9646], ["O", 0.2858, 0.8886, 0.7909], ["O", 0.8221, 0.6491, 0.6097], ["Ca", 0.2896, 0.8797, 0.8715], ["Ca", 0.5063, 0.6996, 0.6416], ["O", 0.4158, 0.7036, 0.6926], ["Ca", 0.3835, 0.709, 0.8164], ["Si", 0.072, 0.4993, 0.8586], ["Si", 0.9639, 0.8346, 0.8522], ["O", 0.6659, 0.9214, 0.673], ["O", 0.5262, 0.9808, 0.7119], ["Ca", 0.634, 0.6342, 0.8785], ["Ca", 0.3602, 0.5495, 0.7289], ["O", 0.7793, 0.4505, 0.7841], ["O", 0.8375, 0.6659, 0.8547], ["Ca", 0.1822, 0.6734, 0.6364], ["Si", 0.4251, 0.0225, 0.812], ["O", 0.0517, 0.8345, 0.8221], ["Ca", 0.8485, 0.3623, 0.6356], ["Si", 0.4617, 0.272, 0.8717], ["Si", 0.3161, 0.4527, 0.8694], ["Si", 0.8117, 0.1489, 0.9317], ["Ca", 0.7844, 0.243, 0.7748], ["O", 0.0011, 0.5644, 0.7083], ["O", 0.6545, 0.6968, 0.922], ["O", 0.6659, 0.8307, 0.6081], ["Si", 0.5161, 0.1698, 0.6196], ["O", 0.0971, 0.9889, 0.7766], ["O", 0.4349, 0.5803, 0.8497], ["O", 0.9156, 0.9532, 0.8458], ["O", 0.3585, 0.1973, 0.9667], ["Si", 0.2915, 0.3883, 0.6278], ["O", 0.915, 0.742, 0.7129], ["Ca", 0.1516, 0.2947, 0.6836], ["O", 0.567, 0.3132, 0.845], ["O", 0.9211, 0.3196, 0.6799], ["Si", 0.0893, 0.1633, 0.9449], ["O", 0.1652, 0.3163, 0.9638], ["O", 0.653, 0.3193, 0.6061], ["O", 0.0486, 0.0685, 0.6951], ["O", 0.5525, 0.2008, 0.6525], ["O", 0.8315, 0.1829, 0.6081], ["O", 0.8357, 0.3082, 0.7317], ["O", 0.8343, 0.5467, 0.9236], ["O", 0.2797, 0.2589, 0.6477], ["Si", 0.9733, 0.3989, 0.7108], ["O", 0.9793, 0.4939, 0.9637], ["Ca", 0.3478, 0.0304, 0.9359], ["Ca", 0.1497, 0.9988, 0.6403], ["O", 0.17, 0.8409, 0.6095], ["O", 0.0711, 0.8876, 0.879], ["O", 0.8232, 0.1555, 0.9659], ["O", 0.7212, 0.7456, 0.7727], ["O", 0.822, 0.6911, 0.9673], ["Ca", 0.1488, 0.9826, 0.7197], ["Ca", 0.6696, 0.1969, 0.6941], ["Ca", 0.414, 0.3729, 0.9319], ["O", 0.6909, 0.0183, 0.9154], ["O", 0.308, 0.0805, 0.8196], ["O", 0.0139, 0.02, 0.6074], ["O", 0.4972, 0.9974, 0.9652], ["O", 0.4999, 0.4175, 0.7562], ["O", 0.3186, 0.2984, 0.8655], ["Ca", 0.7839, 0.4185, 0.8813], ["O", 0.3612, 0.3544, 0.7084], ["O", 0.9141, 0.405, 0.8441], ["Si", 0.8159, 0.6808, 0.6428], ["O", 0.5471, 0.1314, 0.791], ["Si", 0.8262, 0.429, 0.9448], ["Si", 0.1754, 0.9511, 0.8001], ["Si", 0.9944, 0.69, 0.69], ["O", 0.5377, 0.5327, 0.9673], ["O", 0.5592, 0.4018, 0.8943], ["O", 0.4501, 0.4715, 0.6097], ["O", 0.148, 0.8247, 0.6809]]}, "structure_after_r2scan": {"lattice_angstrom": [[9.228, 5.328, 0.0], [-9.228, 5.328, 0.0], [0.0, 0.0, 47.832]], "sites_fractional": [["Si", 0.0027, 0.501, 0.5735], ["Si", 0.1646, 0.8325, 0.5749], ["Si", 0.9998, 0.0015, 0.5734], ["Si", 0.1631, 0.3315, 0.5713], ["Si", 0.334, 0.6702, 0.5736], ["Si", 0.3354, 0.1627, 0.5718], ["Si", 0.4888, 0.4948, 0.574], ["Si", 0.6652, 0.8319, 0.574], ["Si", 0.5001, 0.999, 0.572], ["Si", 0.6657, 0.3324, 0.571], ["Si", 0.8293, 0.6627, 0.5745], ["Si", 0.832, 0.1678, 0.5735], ["C", 0.1665, 0.6681, 0.5603], ["C", 0.3316, 0.9962, 0.5595], ["C", 0.1691, 0.166, 0.5598], ["C", 0.3299, 0.5005, 0.5595], ["C", 0.5013, 0.8342, 0.5599], ["C", 0.4985, 0.3339, 0.5599], ["C", 0.6616, 0.6616, 0.5616], ["C", 0.832, 1.0, 0.5604], ["C", 0.6658, 0.1663, 0.5591], ["C", 0.8333, 0.4996, 0.5605], ["C", 0.9964, 0.8309, 0.5613], ["C", 0.998, 0.3326, 0.5596], ["Si", 0.1667, 0.6671, 0.5208], ["Si", 0.3324, 0.9985, 0.5203], ["Si", 0.1673, 0.1662, 0.5203], ["Si", 0.3329, 0.5005, 0.5203], ["Si", 0.5003, 0.8337, 0.5205], ["Si", 0.4995, 0.3338, 0.5202], ["Si", 0.6655, 0.6655, 0.5211], ["Si", 0.8328, 0.9999, 0.5208], ["Si", 0.6668, 0.1662, 0.52], ["Si", 0.8337, 0.5002, 0.5206], ["Si", 0.999, 0.8324, 0.5212], ["Si", 0.9995, 0.3333, 0.5203], ["C", 0.1667, 0.5, 0.5072], ["C", 0.3333, 0.8333, 0.5072], ["C", 0.1667, 1.0, 0.5072], ["C", 0.3333, 0.3333, 0.5072], ["C", 0.5, 0.6667, 0.5072], ["C", 0.5, 0.1667, 0.5072], ["C", 0.6667, 0.5, 0.5072], ["C", 0.8333, 0.8333, 0.5072], ["C", 0.6667, 1.0, 0.5072], ["C", 0.8333, 0.3333, 0.5072], ["C", 0.0, 0.6667, 0.5072], ["C", 0.0, 0.1667, 0.5072], ["Si", 0.1667, 0.5, 0.4676], ["Si", 0.3333, 0.8333, 0.4676], ["Si", 0.1667, 1.0, 0.4676], ["Si", 0.3333, 0.3333, 0.4676], ["Si", 0.5, 0.6667, 0.4676], ["Si", 0.5, 0.1667, 0.4676], ["Si", 0.6667, 0.5, 0.4676], ["Si", 0.8333, 0.8333, 0.4676], ["Si", 0.6667, 1.0, 0.4676], ["Si", 0.8333, 0.3333, 0.4676], ["Si", 0.0, 0.6667, 0.4676], ["Si", 0.0, 0.1667, 0.4676], ["C", 0.1667, 0.6667, 0.4545], ["C", 0.3333, 0.0, 0.4545], ["C", 0.1667, 0.1667, 0.4545], ["C", 0.3333, 0.5, 0.4545], ["C", 0.5, 0.8333, 0.4545], ["C", 0.5, 0.3333, 0.4545], ["C", 0.6667, 0.6667, 0.4545], ["C", 0.8333, 0.0, 0.4545], ["C", 0.6667, 0.1667, 0.4545], ["C", 0.8333, 0.5, 0.4545], ["C", 0.0, 0.8333, 0.4545], ["C", 0.0, 0.3333, 0.4545], ["Si", 0.1667, 0.6667, 0.415], ["Si", 0.3333, 0.0, 0.415], ["Si", 0.1667, 0.1667, 0.415], ["Si", 0.3333, 0.5, 0.415], ["Si", 0.5, 0.8333, 0.415], ["Si", 0.5, 0.3333, 0.415], ["Si", 0.6667, 0.6667, 0.415], ["Si", 0.8333, 0.0, 0.415], ["Si", 0.6667, 0.1667, 0.415], ["Si", 0.8333, 0.5, 0.415], ["Si", 0.0, 0.8333, 0.415], ["Si", 0.0, 0.3333, 0.415], ["C", 1.0, 0.5, 0.402], ["C", 0.1667, 0.8333, 0.402], ["C", 0.0, 0.0, 0.402], ["C", 0.1667, 0.3333, 0.402], ["C", 0.3333, 0.6667, 0.402], ["C", 0.3333, 0.1667, 0.402], ["C", 0.5, 0.5, 0.402], ["C", 0.6667, 0.8333, 0.402], ["C", 0.5, 1.0, 0.402], ["C", 0.6667, 0.3333, 0.402], ["C", 0.8333, 0.6667, 0.402], ["C", 0.8333, 0.1667, 0.402], ["Si", 1.0, 0.5, 0.3624], ["Si", 0.1667, 0.8333, 0.3624], ["Si", 0.0, 0.0, 0.3624], ["Si", 0.1667, 0.3333, 0.3624], ["Si", 0.3333, 0.6667, 0.3624], ["Si", 0.3333, 0.1667, 0.3624], ["Si", 0.5, 0.5, 0.3624], ["Si", 0.6667, 0.8333, 0.3624], ["Si", 0.5, 1.0, 0.3624], ["Si", 0.6667, 0.3333, 0.3624], ["Si", 0.8333, 0.6667, 0.3624], ["Si", 0.8333, 0.1667, 0.3624], ["C", 0.1667, 0.6667, 0.3492], ["C", 0.3333, 0.0, 0.3492], ["C", 0.1667, 0.1667, 0.3492], ["C", 0.3333, 0.5, 0.3492], ["C", 0.5, 0.8333, 0.3492], ["C", 0.5, 0.3333, 0.3492], ["C", 0.6667, 0.6667, 0.3492], ["C", 0.8333, 0.0, 0.3492], ["C", 0.6667, 0.1667, 0.3492], ["C", 0.8333, 0.5, 0.3492], ["C", 0.0, 0.8333, 0.3492], ["C", 0.0, 0.3333, 0.3492], ["H", 0.1667, 0.6667, 0.3268], ["H", 0.3333, 0.0, 0.3268], ["H", 0.1667, 0.1667, 0.3268], ["H", 0.3333, 0.5, 0.3268], ["H", 0.5, 0.8333, 0.3268], ["H", 0.5, 0.3333, 0.3268], ["H", 0.6667, 0.6667, 0.3268], ["H", 0.8333, 0.0, 0.3268], ["H", 0.6667, 0.1667, 0.3268], ["H", 0.8333, 0.5, 0.3268], ["H", 0.0, 0.8333, 0.3268], ["H", 0.0, 0.3333, 0.3268], ["Si", 0.0014, 0.5009, 0.9997], ["Si", 0.1674, 0.8363, 0.9979], ["Si", 0.0013, 0.0011, 0.0007], ["Si", 0.1672, 0.3283, 0.9992], ["Si", 0.333, 0.6642, 0.9974], ["Si", 0.3396, 0.1695, 0.9994], ["Si", 0.5039, 0.5021, 0.0016], ["Si", 0.6655, 0.8332, 0.0025], ["Si", 0.4989, 0.9995, 0.9986], ["Si", 0.6715, 0.3371, 0.9997], ["Si", 0.8345, 0.6707, 0.0025], ["Si", 0.8303, 0.164, 0.9998], ["C", 0.1677, 0.6675, 0.0115], ["C", 0.3338, 0.0004, 0.0126], ["C", 0.1688, 0.166, 0.013], ["C", 0.3328, 0.4971, 0.0118], ["C", 0.4982, 0.8321, 0.0128], ["C", 0.5054, 0.3365, 0.013], ["C", 0.6673, 0.6676, 0.0151], ["C", 0.8341, 0.0007, 0.0133], ["C", 0.6669, 0.1681, 0.0124], ["C", 0.8365, 0.5031, 0.0131], ["C", 0.0015, 0.8356, 0.0131], ["C", 0.0009, 0.3324, 0.0117], ["Si", 0.1672, 0.6672, 0.0517], ["Si", 0.3331, 0.9997, 0.052], ["Si", 0.1672, 0.1664, 0.0525], ["Si", 0.3327, 0.4992, 0.0522], ["Si", 0.4987, 0.8329, 0.0523], ["Si", 0.5011, 0.3335, 0.0526], ["Si", 0.6664, 0.6665, 0.0538], ["Si", 0.8334, 0.0003, 0.0529], ["Si", 0.6662, 0.1668, 0.0522], ["Si", 0.834, 0.5004, 0.0528], ["Si", 0.0009, 0.8341, 0.0527], ["Si", 0.0004, 0.3331, 0.0521], ["C", 0.1667, 0.5, 0.0657], ["C", 0.3333, 0.8333, 0.0657], ["C", 0.1667, 1.0, 0.0657], ["C", 0.3333, 0.3333, 0.0657], ["C", 0.5, 0.6667, 0.0657], ["C", 0.5, 0.1667, 0.0657], ["C", 0.6667, 0.5, 0.0657], ["C", 0.8333, 0.8333, 0.0657], ["C", 0.6667, 1.0, 0.0657], ["C", 0.8333, 0.3333, 0.0657], ["C", 0.0, 0.6667, 0.0657], ["C", 0.0, 0.1667, 0.0657], ["Si", 0.1667, 0.5, 0.1053], ["Si", 0.3333, 0.8333, 0.1053], ["Si", 0.1667, 1.0, 0.1053], ["Si", 0.3333, 0.3333, 0.1053], ["Si", 0.5, 0.6667, 0.1053], ["Si", 0.5, 0.1667, 0.1053], ["Si", 0.6667, 0.5, 0.1053], ["Si", 0.8333, 0.8333, 0.1053], ["Si", 0.6667, 1.0, 0.1053], ["Si", 0.8333, 0.3333, 0.1053], ["Si", 0.0, 0.6667, 0.1053], ["Si", 0.0, 0.1667, 0.1053], ["C", 0.1667, 0.6667, 0.1185], ["C", 0.3333, 0.0, 0.1185], ["C", 0.1667, 0.1667, 0.1185], ["C", 0.3333, 0.5, 0.1185], ["C", 0.5, 0.8333, 0.1185], ["C", 0.5, 0.3333, 0.1185], ["C", 0.6667, 0.6667, 0.1185], ["C", 0.8333, 0.0, 0.1185], ["C", 0.6667, 0.1667, 0.1185], ["C", 0.8333, 0.5, 0.1185], ["C", 0.0, 0.8333, 0.1185], ["C", 0.0, 0.3333, 0.1185], ["Si", 0.1667, 0.6667, 0.1579], ["Si", 0.3333, 0.0, 0.1579], ["Si", 0.1667, 0.1667, 0.1579], ["Si", 0.3333, 0.5, 0.1579], ["Si", 0.5, 0.8333, 0.1579], ["Si", 0.5, 0.3333, 0.1579], ["Si", 0.6667, 0.6667, 0.1579], ["Si", 0.8333, 0.0, 0.1579], ["Si", 0.6667, 0.1667, 0.1579], ["Si", 0.8333, 0.5, 0.1579], ["Si", 0.0, 0.8333, 0.1579], ["Si", 0.0, 0.3333, 0.1579], ["C", 1.0, 0.5, 0.171], ["C", 0.1667, 0.8333, 0.171], ["C", 0.0, 0.0, 0.171], ["C", 0.1667, 0.3333, 0.171], ["C", 0.3333, 0.6667, 0.171], ["C", 0.3333, 0.1667, 0.171], ["C", 0.5, 0.5, 0.171], ["C", 0.6667, 0.8333, 0.171], ["C", 0.5, 1.0, 0.171], ["C", 0.6667, 0.3333, 0.171], ["C", 0.8333, 0.6667, 0.171], ["C", 0.8333, 0.1667, 0.171], ["Si", 1.0, 0.5, 0.2106], ["Si", 0.1667, 0.8333, 0.2106], ["Si", 0.0, 0.0, 0.2106], ["Si", 0.1667, 0.3333, 0.2106], ["Si", 0.3333, 0.6667, 0.2106], ["Si", 0.3333, 0.1667, 0.2106], ["Si", 0.5, 0.5, 0.2106], ["Si", 0.6667, 0.8333, 0.2106], ["Si", 0.5, 1.0, 0.2106], ["Si", 0.6667, 0.3333, 0.2106], ["Si", 0.8333, 0.6667, 0.2106], ["Si", 0.8333, 0.1667, 0.2106], ["C", 0.1667, 0.6667, 0.2237], ["C", 0.3333, 0.0, 0.2237], ["C", 0.1667, 0.1667, 0.2237], ["C", 0.3333, 0.5, 0.2237], ["C", 0.5, 0.8333, 0.2237], ["C", 0.5, 0.3333, 0.2237], ["C", 0.6667, 0.6667, 0.2237], ["C", 0.8333, 0.0, 0.2237], ["C", 0.6667, 0.1667, 0.2237], ["C", 0.8333, 0.5, 0.2237], ["C", 0.0, 0.8333, 0.2237], ["C", 0.0, 0.3333, 0.2237], ["H", 0.1667, 0.6667, 0.2461], ["H", 0.3333, 0.0, 0.2461], ["H", 0.1667, 0.1667, 0.2461], ["H", 0.3333, 0.5, 0.2461], ["H", 0.5, 0.8333, 0.2461], ["H", 0.5, 0.3333, 0.2461], ["H", 0.6667, 0.6667, 0.2461], ["H", 0.8333, 0.0, 0.2461], ["H", 0.6667, 0.1667, 0.2461], ["H", 0.8333, 0.5, 0.2461], ["H", 0.0, 0.8333, 0.2461], ["H", 0.0, 0.3333, 0.2461], ["O", 0.9001, 0.8345, 0.6509], ["Si", 0.5539, 0.8408, 0.7003], ["O", 0.3066, 0.8069, 0.9149], ["O", 0.4394, 0.8926, 0.8358], ["O", 0.6957, 0.3593, 0.9649], ["O", 0.3365, 0.4855, 0.9008], ["Ca", 0.9201, 0.5504, 0.8164], ["O", 0.1453, 0.5561, 0.8236], ["O", 0.0983, 0.5718, 0.8784], ["O", 0.6655, 0.8142, 0.9679], ["Ca", 0.1827, 0.5761, 0.9246], ["O", 0.3927, 0.0929, 0.8865], ["Ca", 0.8636, 0.9162, 0.7994], ["O", 0.5974, 0.336, 0.7122], ["O", 0.1358, 0.3555, 0.8598], ["Ca", 0.8285, 0.0014, 0.6323], ["Ca", 0.5046, 0.3741, 0.6698], ["O", 0.5078, 0.0209, 0.607], ["Ca", 0.5066, 0.8357, 0.9356], ["Ca", 0.0752, 0.1045, 0.8801], ["Ca", 0.99, 0.792, 0.9313], ["O", 0.2778, 0.4924, 0.65], ["O", 0.658, 0.8261, 0.7259], ["O", 0.3447, 0.6821, 0.6071], ["O", 0.7142, 0.9722, 0.7747], ["O", 0.006, 0.5043, 0.6074], ["O", 0.1608, 0.3276, 0.6055], ["O", 0.1109, 0.3971, 0.7205], ["O", 0.8822, 0.5808, 0.6602], ["Ca", 0.7482, 0.5333, 0.7435], ["O", 0.9705, 0.16, 0.9227], ["O", 0.1557, 0.8424, 0.9643], ["O", 0.3632, 0.1573, 0.6067], ["O", 0.186, 0.1316, 0.9229], ["Si", 0.6348, 0.8103, 0.7603], ["O", 0.4588, 0.7303, 0.7661], ["Si", 0.6733, 0.677, 0.9545], ["Ca", 0.5427, 0.326, 0.8001], ["Ca", 0.8481, 0.8819, 0.6933], ["O", 0.6478, 0.5991, 0.6554], ["O", 0.0022, 0.0102, 0.9655], ["O", 0.3667, 0.1132, 0.7369], ["Ca", 0.4346, 0.9546, 0.754], ["O", 0.8306, 0.3057, 0.9234], ["Si", 0.4466, 0.2867, 0.73], ["O", 0.3318, 0.6513, 0.9639], ["O", 0.2772, 0.8688, 0.7924], ["O", 0.817, 0.6412, 0.6091], ["Ca", 0.2684, 0.8477, 0.8733], ["Ca", 0.5036, 0.6945, 0.6409], ["O", 0.4303, 0.68, 0.6939], ["Ca", 0.3767, 0.6764, 0.8138], ["Si", 0.0707, 0.4657, 0.8522], ["Si", 0.9547, 0.8047, 0.8558], ["O", 0.6657, 0.9193, 0.6743], ["O", 0.5022, 0.9496, 0.7122], ["Ca", 0.6181, 0.6085, 0.8793], ["Ca", 0.348, 0.527, 0.7298], ["O", 0.7714, 0.4265, 0.7834], ["O", 0.8244, 0.6374, 0.8562], ["Ca", 0.1762, 0.667, 0.6352], ["Si", 0.4182, 0.9933, 0.8144], ["O", 0.0645, 0.8021, 0.8299], ["Ca", 0.8447, 0.351, 0.6349], ["Si", 0.46, 0.2513, 0.8732], ["Si", 0.3079, 0.4272, 0.8689], ["Si", 0.813, 0.1467, 0.9317], ["Ca", 0.7776, 0.219, 0.7756], ["O", 0.9492, 0.5173, 0.71], ["O", 0.6785, 0.6955, 0.9218], ["O", 0.6642, 0.8283, 0.6078], ["Si", 0.5106, 0.1643, 0.6193], ["O", 0.0764, 0.958, 0.785], ["O", 0.4239, 0.5506, 0.8481], ["O", 0.9107, 0.9231, 0.8463], ["O", 0.3564, 0.1889, 0.9661], ["Si", 0.2931, 0.3886, 0.6273], ["O", 0.9139, 0.7302, 0.7116], ["Ca", 0.1525, 0.2844, 0.6824], ["O", 0.5674, 0.3001, 0.8467], ["O", 0.9098, 0.2924, 0.6791], ["Si", 0.0845, 0.1518, 0.9451], ["O", 0.1613, 0.3036, 0.9636], ["O", 0.6494, 0.3136, 0.6062], ["O", 0.0719, 0.0517, 0.6878], ["O", 0.5415, 0.1878, 0.6525], ["O", 0.8287, 0.1759, 0.6075], ["O", 0.8206, 0.255, 0.7311], ["O", 0.8684, 0.5545, 0.9227], ["O", 0.2864, 0.2612, 0.6471], ["Si", 0.9527, 0.3637, 0.7107], ["O", 0.9851, 0.4902, 0.9647], ["Ca", 0.3461, 0.0184, 0.9353], ["Ca", 0.145, 0.9998, 0.6382], ["O", 0.1673, 0.8387, 0.609], ["O", 0.0494, 0.8648, 0.884], ["O", 0.8247, 0.1528, 0.9657], ["O", 0.7143, 0.7256, 0.7724], ["O", 0.8187, 0.6822, 0.9676], ["Ca", 0.1668, 0.9545, 0.7114], ["Ca", 0.6531, 0.1645, 0.6932], ["Ca", 0.4012, 0.3587, 0.9326], ["O", 0.6885, 0.0204, 0.9151], ["O", 0.3061, 0.0544, 0.8237], ["O", 0.0083, 0.0173, 0.6068], ["O", 0.4983, 0.9959, 0.9651], ["O", 0.492, 0.3912, 0.7576], ["O", 0.3162, 0.2758, 0.8666], ["Ca", 0.7891, 0.4161, 0.8812], ["O", 0.3546, 0.3349, 0.7095], ["O", 0.899, 0.3723, 0.8453], ["Si", 0.8074, 0.6677, 0.6421], ["O", 0.5403, 0.105, 0.7935], ["Si", 0.8391, 0.4316, 0.9449], ["Si", 0.1674, 0.9236, 0.8059], ["Si", 0.9747, 0.6536, 0.69], ["O", 0.533, 0.5267, 0.9665], ["O", 0.5551, 0.3803, 0.8965], ["O", 0.4494, 0.4727, 0.6089], ["O", 0.1381, 0.7691, 0.681]]}, "definitions": "The barrier for holes is the channel's valence edge less the insulator's, and that for electrons is the insulator's conduction edge less the channel's. By our own rule, the glass's valence edge passes over one filled level for every 20 anions, which in oxides usually puts it 0.2 to 0.7 eV under the highest, and with nitrogen can put it further. Its conduction edge passes over up to as many empty levels that are spread over fewer than ten atoms.", "run_times": ["r²SCAN and HSE06 on the channel's crystal (8 atoms): 8 s on 16 vCPUs (Intel Xeon).", "melt, quench and vibrations of the glass with PET-MAD, 6 runs (113 atoms): 1,828 to 2,548 s each on 4 vCPUs (AMD EPYC).", "r²SCAN relaxation of the glass in the DFT code, 6 runs (113 atoms): 233 to 663 s each on 16 vCPUs (AMD EPYC, Intel Xeon).", "levels of the glass in the DFT code, once with HSE06 and twice with dielectric-dependent PBE0, 6 runs (113 atoms): 206 to 513 s each on 16 vCPUs (AMD EPYC, Intel Xeon).", "melt and quench of the insulator on the channel with PET-MAD, 10 runs (288 atoms): 1,222 to 1,606 s each on 16 vCPUs (AMD EPYC).", "r²SCAN relaxation of the stack in the DFT code, 10 runs (384 atoms): 162 to 609 s each on 16 vCPUs (AMD EPYC, Intel Xeon)."]}